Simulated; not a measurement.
{"formula": "YAu", "space_group": "Pm-3m", "property": "relaxed structure and ground state", "method": {"name": "BLYP", "program": "dft", "in_general": "The crystal is relaxed with density functional theory in a plane-wave PAW code, using BLYP, a GGA functional, with spin. DFT starts from a learned potential's guess (PET-MAD or PET-OMat) where that lies near the starting structure, and from the starting structure too where the guess goes far. A few collinear magnetic orders are tried wherever a moment survives, and the relaxation keeps the starting symmetry unless such an order lowers it. All this is at 0 K, for perfectly ordered crystals, without zero-point energy, spin–orbit coupling, a Hubbard U or long-range dispersion forces."}, "values": {"volume_Å3_per_atom": 24.54, "density_g_per_cm3": 9.67, "formation_energy_eV_per_atom": -0.989, "band_gap_eV": 0.0, "magnetic_order": "none"}, "structure": {"cell": {"a": 3.661}, "sites": [["Y", "1a", 0, 0, 0], ["Au", "1b", 0.5, 0.5, 0.5]], "relaxed_in": "BLYP", "starting_structure": "a measured one from the Crystallography Open Database", "before_relaxation": {"space_group": "Pm-3m", "cell": {"a": 3.559}, "sites": [["Y", "1a", 0, 0, 0], ["Au", "1b", 0.5, 0.5, 0.5]]}}, "measured": ["Measured at an unlisted temperature: a = 3.559 Å (Chao et al., Journal of Applied Physics, 1963; COD 1510318). The relaxed volume is 8.8% larger."], "notes_on_the_results": {"notes": ["Relaxed YAu: space group Pm-3m, 2 atoms in the primitive cell, 24.54 Å³ per atom, 9.67 g/cm³", "Neighbours: Y has 8 Au at 3.17 Å and 6 Y at 3.66 Å. Au has 8 Y at 3.17 Å [cube]. The shortest Au–Au distance is 3.66 Å.", "Formation energy: −0.989 eV per atom, from hcp Y (space group P6_3/mmc) and fcc Au (space group Fm-3m).", "Magnetism: no moments. No lower state came from starting with parallel or opposed spins.", "Band gap (BLYP): none, so it is a metal. The density of states at the Fermi level, averaged over about 0.1 eV, is 0.57 per eV per atom."]}, "run_times": {"this_calculation": ["BLYP single point, 8 runs: from 1 s (2 atoms, 256 k-points, spin-polarised) to 4 s (4 atoms, 512 k-points, spin-polarised, light settings) on 4 vCPUs (AMD EPYC), summing to 16 s.", "BLYP relaxation, 2 runs (2 atoms): 4 s (4,394 k-points, 4 steps) and 5 s (2,048 k-points, 6 steps) on 4 vCPUs (AMD EPYC).", "BLYP single point with band energies (2 atoms, 864 k-points, bands at 176 k-points): 2 s on 4 vCPUs (AMD EPYC).", "Together these used 1.8 vCPU-minutes."]}}